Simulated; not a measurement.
{"formula": "K2AgVS4", "space_group": "Fddd", "property": "relaxed structure and ground state", "method": {"name": "B3LYP", "program": "dft", "in_general": "The crystal is relaxed with density functional theory in a plane-wave PAW code, using B3LYP, a hybrid functional that was fitted to molecules, with a fifth of exact exchange, with spin. DFT starts from a learned potential's guess (PET-MAD or PET-OMat) where that lies near the starting structure, and from the starting structure too where the guess goes far. A few collinear magnetic orders are tried wherever a moment survives, and the relaxation keeps the starting symmetry unless such an order lowers it. All this is at 0 K, for perfectly ordered crystals, without zero-point energy, spin–orbit coupling, a Hubbard U or long-range dispersion forces. Here r²SCAN relaxes each crystal first and searches its magnetic orders. B3LYP then relaxes it again on a coarser k-mesh, and its energy is corrected to the usual mesh by the change that r²SCAN shows between the two. In HSE06, where we tested it, that leaves an error of about 2 meV per atom in an insulator, and up to 20 in a metal. Where both functionals give a crystal no moments and a gap of over 0.15 eV, and r²SCAN shows that the coarser mesh displaces its structure, that is corrected in the same way."}, "structure": {"origin_choice": 2, "cell": {"a": 5.977, "b": 13.457, "c": 22.835}, "sites": [["K", "16g", 0.125, 0.125, 0.4452], ["Ag", "8a", 0.125, 0.125, 0.125], ["V", "8b", 0.125, 0.125, 0.625], ["S", "32h", 0.0713, 0.2778, 0.9309]], "relaxed_in": "B3LYP", "starting_structure": "a measured one from the Crystallography Open Database", "before_relaxation": {"space_group": "Fddd", "origin_choice": 2, "cell": {"a": 5.807, "b": 12.939, "c": 22.296}, "sites": [["K", "16g", 0.125, 0.125, 0.4442], ["Ag", "8a", 0.125, 0.125, 0.125], ["V", "8b", 0.125, 0.125, 0.625], ["S", "32h", 0.0781, 0.2739, 0.9324]]}}, "values": {"volume_Å3_per_atom": 28.7, "density_g_per_cm3": 2.64, "band_gap_eV": 2.73, "least_direct_gap_eV": 2.85, "magnetic_order": "none"}, "measured": ["Measured at an unlisted temperature: a = 5.807 Å, b = 12.939 Å and c = 22.296 Å (Bensch and Dürichen, Chemische Berichte, 1996; COD 1509426). The relaxed volume is 9.6% larger. In the measured cell, the relaxed fractional coordinates put every atom within 0.08 Å of its measured place."], "notes_on_the_results": {"notes": ["Relaxed K₂AgVS₄: space group Fddd, 16 atoms in the primitive cell, 28.70 Å³ per atom, 2.64 g/cm³", "Neighbours: K has 8 S at 3.33 to 3.91 Å. Ag has 4 S at 2.58 Å and 2 V at 2.99 Å [AgS₄ tetrahedron, angles 90 to 121°]. V has 4 S at 2.17 Å and 2 Ag at 2.99 Å [VS₄ tetrahedron, angles 106 to 115°]. S has 1 V at 2.17 Å, 1 Ag at 2.58 Å (V–S–Ag 78°) and 4 K at 3.33 to 3.91 Å.", "Formation energy: −1.160 eV per atom, from bcc K (space group Im-3m), fcc Ag (space group Fm-3m), bcc V (space group Im-3m) and orthorhombic S₈ (space group Fddd).", "Magnetism: no moments.", "r²SCAN had relaxed the crystal to 26.32 Å³ per atom.", "Band gap (B3LYP): 2.73 eV, indirect, from a point near k = (0.49, 0, 0) to Γ. The least direct gap is 2.85 eV, at a point near k = (0.49, 0, 0). On this structure r²SCAN's gap is 1.56 eV, and its least direct gap is 1.68 eV. Here k is in the reciprocal axes of the conventional cell."]}, "run_times": {"this_calculation": ["r²SCAN single point, 4 runs (16 atoms): from 9 s (15 k-points) to 27 s (120 k-points) on 4 vCPUs (AMD EPYC), summing to 67 s.", "r²SCAN relaxation (16 atoms, 20 k-points, 5 steps): 13 s on 4 vCPUs (AMD EPYC).", "B3LYP relaxation (16 atoms, 15 k-points, 6 steps): 36 s on 16 vCPUs (AMD EPYC).", "r²SCAN single point with band energies, 3 runs (16 atoms, 20 k-points): from 6 s (bands at 35 k-points) to 7 s (bands at 46 k-points) on 16 vCPUs (AMD EPYC), summing to 19 s.", "B3LYP single point with band energies (16 atoms, 24 k-points, bands at 1 k-point): 25 s on 16 vCPUs (AMD EPYC).", "Together these used 27 vCPU-minutes."]}}